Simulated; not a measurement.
{"formula": "Li2GaAlTe4", "space_group": "I-4", "property": "spin–orbit splittings at the band edges", "method": {"name": "r²SCAN with spin–orbit coupling", "program": "dft", "known_error": "In our tests on 11 semiconductors with no atom heavier than tellurium, r²SCAN's split-off energies were typically 5% under the measured ones (in Carrier and Wei, arXiv:cond-mat/0403409), while its gaps are usually too narrow, and its spin splittings have had only one test against measurement (Sakano et al., arXiv:1205.3005)."}, "notes": ["The bands, and so the gap, were made self-consistent with spin–orbit coupling, with no atom moved.", "Coordinates of k are in the reciprocal axes of the conventional cell.", "The remaining notes are on the crystal's structure and ground state.", "The gap in r²SCAN+rVV10 is typically 20 to 30% too narrow, by our tests.", "With spin–orbit coupling a gap in r²SCAN+rVV10 is usually too narrow, so it needn't be nearer the real one than the gap without."], "values": {"r²SCAN_gap_without_the_coupling_eV": 2.03, "r²SCAN_gap_with_the_coupling_eV": 1.82, "valence_top_at": "near k = (0.01, 0, 0)", "conduction_bottom_at": "zone-boundary point k = (0, 0, 1)", "valence_split_off_energy_eV": 0.85, "valence_spin_splitting_meV": 6, "valence_spin_splitting_coefficient_α_eV_Å": 0.22, "conduction_spin_splitting_meV": 0, "conduction_spin_splitting_coefficient_α_eV_Å": 0.09}, "structure": {"cell": {"a": 6.35, "c": 11.738}, "sites": [["Li", "2a", 0, 0, 0], ["Li", "2c", 0, 0.5, 0.25], ["Ga", "2b", 0, 0, 0.5], ["Al", "2d", 0, 0.5, 0.75], ["Te", "8g", 0.2337, 0.2495, 0.6256]], "relaxed_in": "r²SCAN+rVV10", "starting_structure": "a calculated one from the Open Quantum Materials Database"}, "ground_state": {"method": "r²SCAN+rVV10", "program": "dft", "energy_above_hull_meV_per_atom": 1, "magnetic_order": "none"}, "notes_on_the_results": {"notes": ["Without the coupling, the valence edge at Γ has three levels within 192 meV. With it, the second pair of levels there lies 140 meV lower than the first, and the third 930 meV lower. That fits one threefold level which the crystal field has split, with a split-off energy of 846 meV, though the levels' orbitals weren't examined.", "Without the coupling, the conduction edge isn't a threefold level that lies clear of the other bands, so it gets no split-off energy.", "Spins at the valence edge: the band's two branches lie 6.0 meV apart. The edge lies 0.014 Å⁻¹ from Γ, where time reversal makes them meet, and 1.5 meV higher than the band there. Near Γ they part by 2αk, with a linear coefficient α of 0.22 eV Å across [0 0 1] and next to nothing along it. The spins turn the opposite way to k as k goes round the point, in Dresselhaus's pattern. Their component along any one axis makes up at most 50% of their squared length, with each direction of k weighted by its splitting squared. Rashba's pattern makes up 0% of the spins' squared length, with the same weights.", "Spins at the conduction edge: the band's two branches lie within 1 meV of each other. Near the zone-boundary point k = (0, 0, 1) they part by 2αk, with a linear coefficient α of 0.09 eV Å across [0 0 1] and next to nothing along it. The spins turn the opposite way to k as k goes round the point, in Dresselhaus's pattern. Their component along any one axis makes up at most 50% of their squared length, with each direction of k weighted by its splitting squared. Rashba's pattern makes up 0% of the spins' squared length, with the same weights."]}, "run_times": {"this_property": ["r²SCAN single point, 2 runs (8 atoms): 8 s (36 k-points) and 17 s (200 k-points) on 4 vCPUs (AMD EPYC).", "r²SCAN single point with band energies, 2 runs (8 atoms, 36 k-points): 8 s (bands at 11 k-points) and 24 s (bands at 62 k-points) on 4 vCPUs (Intel Xeon).", "r²SCAN+SOC single point with band energies (8 atoms, 36 k-points, with a search for the band edges over many further k-points): 19 s on 16 vCPUs (AMD EPYC).", "Together these used 8.9 vCPU-minutes."]}}